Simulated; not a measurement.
{"formula": "IrPdZn5", "space_group": "P4/mmm", "property": "relaxed structure and formation energy", "method": {"name": "r²SCAN", "program": "dft", "known_error": "On alloys and other crystals with few anions or none in our tests, it missed measured formation enthalpies by 0.05 eV per atom and volumes by 1.5% on average. Its competing phases and elements may have used any of our builds. Put on one zero, their energies agreed within 0.13 meV per atom in nine of ten, but about one magnetic run in fifty ended in another state."}, "notes": ["A learned potential took the relaxation's first steps, and DFT finished it. No distortion of lower symmetry was looked for, except any that an order of spins or orbitals brings, so the crystal may be unstable against one.", "The values with spin–orbit coupling rest on a further run, with no atom moved. All the others leave it out.", "The hull is built from a list of measured and predicted phases of these elements, in the same method. Most of those were relaxed by a learned potential and then loosely by DFT, which in a few left the potential's cell as it was.", "In our tests the cohesive energies of 22 transition metals missed by 0.4 eV per atom on average, and a compound carries its elements' errors in proportion.", "The states at the Fermi level are averaged over about 0.1 eV.", "A label such as Zn1 counts that element's sites, in the structure's order.", "The formation energy is relative to fcc Ir, fcc Pd (ferromagnetic in r²SCAN, unlike the real metal; the moments lower that metal by about 10 meV per Pd atom) and hcp Zn.", "Our list of phases has no other structure of this formula, so none was compared."], "structure": {"cell": {"a": 4.364, "c": 5.557}, "sites": [["Ir", "1a", 0, 0, 0], ["Pd", "1d", 0.5, 0.5, 0.5], ["Zn", "1b", 0, 0, 0.5], ["Zn", "4i", 0, 0.5, 0.2341]], "relaxed_in": "r²SCAN", "before_relaxation": {"source": "a calculated one from the Alexandria database", "space_group": "P4/mmm", "cell": {"a": 4.413, "c": 5.66}, "sites": [["Ir", "1a", 0, 0, 0], ["Pd", "1d", 0.5, 0.5, 0.5], ["Zn", "1b", 0, 0, 0.5], ["Zn", "4i", 0, 0.5, 0.2331]]}}, "values": {"formation_energy_eV_per_atom": -0.253, "energy_above_hull_meV_per_atom": 98, "cohesive_energy_eV_per_atom": 2.91, "band_gap_eV": 0.0, "states_at_fermi_level_per_eV_per_atom": 0.31, "unenhanced_sommerfeld_coefficient_mJ_per_K2_per_mol_of_atoms": 0.73, "density_g_per_cm3": 9.82, "volume_Å3_per_atom": 15.12, "magnetic_order": "none", "formation_energy_with_spin_orbit_eV_per_atom": -0.245, "band_gap_with_spin_orbit_eV": 0.0, "states_at_fermi_level_with_spin_orbit_per_eV_per_atom": 0.32, "dimensions_of_bonding": 3, "is_polar": false, "nearest_neighbours_Å": {"Ir–Zn": 2.54, "Zn–Zn": 2.6, "Pd–Zn": 2.63}, "neighbours": {"Ir": "10 Zn (8 at 2.54 and 2 at 2.78 Å)", "Pd": "12 Zn (8 at 2.63 and 4 at 3.09 Å) [distorted cuboctahedron]", "Zn1": "8 Zn at 2.63 Å, 2 Ir at 2.78 Å and 4 Pd at 3.09 Å", "Zn2": "2 Ir at 2.54 Å, 8 Zn (3 at 2.60 to 2.63 and 5 at 2.95 to 3.09 Å) and 2 Pd at 2.63 Å"}, "lowest_mixture_of_other_formulas": [{"formula": "PdZn3", "space_group": "I4/mmm", "share_of_atoms": 0.5, "formation_energy_eV_per_atom": -0.376, "structure_is_from": "the Materials Project"}, {"formula": "Ir4Zn9", "space_group": "I4/mmm", "share_of_atoms": 0.464, "formation_energy_eV_per_atom": -0.305, "structure_is_from": "our own calculations"}, {"formula": "PdZn", "space_group": "P4/mmm", "share_of_atoms": 0.036, "formation_energy_eV_per_atom": -0.596, "structure_is_from": "the Materials Project"}], "energy_above_that_mixture_meV_per_atom": 98}, "notes_on_the_results": {"notes": ["No lower state came from starting with parallel or opposed spins."]}, "run_times": {"relaxation_and_ground_state": ["The learned potential PET-MAD, first guess at the structure, which DFT may not use (7 atoms): 12 s on 4 vCPUs (AMD EPYC).", "r²SCAN single point, 11 runs: from 7 s (7 atoms, 288 k-points, light settings) to 34 s (14 atoms, 144 k-points, spin-polarised, light settings) on 4 vCPUs (Intel Xeon), summing to 3.4 min.", "r²SCAN relaxation (7 atoms, 360 k-points, 5 steps): 16 s on 4 vCPUs (Intel Xeon).", "r²SCAN single point with band energies (7 atoms, 400 k-points, bands at 207 k-points): 19 s on 4 vCPUs (Intel Xeon).", "r²SCAN single point with density of states (7 atoms, 216 k-points, 1,728-point k-mesh for the density of states): 18 s on 4 vCPUs (Intel Xeon).", "r²SCAN+SOC single point with density of states (7 atoms, 216 k-points, 1,728-point k-mesh for the density of states): 18 s on 16 vCPUs (Intel Xeon).", "Together these used 23 vCPU-minutes."]}}